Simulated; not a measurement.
{"formula": "Cs2GaTiI6", "space_group": "Immm", "property": "relaxed structure and formation energy", "method": {"name": "r²SCAN+U+rVV10 (U = 1.4 eV on Ti)", "program": "our DFT code", "known_error": "On oxides and halides with a U in our tests, it missed measured formation enthalpies by 0.03 eV per atom and volumes by 2% on average. Its competing phases and elements may have used any of our builds. Put on one zero, their energies agreed within 0.13 meV per atom in nine of ten, but about one magnetic run in fifty ended in another state."}, "notes": ["A learned potential took the relaxation's first steps, and DFT finished it. No distortion of lower symmetry was looked for, except any that an order of spins or orbitals brings, so the crystal may be unstable against one.", "The values with spin–orbit coupling rest on a further run, with no atom moved and the spins started along c. All the others leave it out. In our tests on six compounds, our DFT code and VASP differed by 0.01 eV per atom on average in the coupling's effect on the formation energy.", "The hull is built from a list of measured and predicted phases of these elements, in the same method. Most of those were relaxed by a learned potential and then loosely by DFT, which in a few left the potential's cell as it was.", "The energies of the metals with a U, and of O₂, F₂ and Cl₂, each have a shift that is fitted to measured formation enthalpies.", "A label such as I1 counts that element's sites, in the structure's order.", "Our list of phases has no other structure of this formula, so none was compared.", "Its gap is called direct or indirect in the zone of the magnetic cell, which is twice as large as the crystal's primitive cell and folds its bands.", "In our tests on five chlorides and bromides, the gap in r²SCAN with a U was up to 1.5 eV too narrow.", "r²SCAN+U+rVV10 can choose the wrong magnetic order, or give one to a crystal that really has none.", "A U can give moments to a compound with one d electron that really has none, as it does the metal SrVO₃, and VO₂, whose ions really pair.", "With a U, an order of the d orbitals can distort a crystal far more than it really does."], "caution": "Some of these results are doubtful; see the notes after them.", "structure": {"cell": {"a": 8.332, "b": 8.372, "c": 11.867}, "sites": [["Cs", "4i", 0, 0, 0.2501], ["Ga", "2b", 0, 0.5, 0.5], ["Ti", "2d", 0.5, 0, 0.5], ["I", "4j", 0.5, 0, 0.2604], ["I", "8n", 0.2384, 0.2606, 0]], "relaxed_in": "r²SCAN+U+rVV10 (U = 1.4 eV on Ti)", "before_relaxation": {"source": "a calculated one from the Open Quantum Materials Database", "space_group": "Fm-3m", "cell": {"a": 12.027}, "sites": [["Cs", "8c", 0.25, 0.25, 0.25], ["Ga", "4a", 0, 0, 0], ["Ti", "4b", 0.5, 0.5, 0.5], ["I", "24e", 0.2646, 0, 0]]}}, "values": {"formation_energy_eV_per_atom": -1.163, "energy_above_hull_meV_per_atom": 67, "band_gap_eV": 1.39, "gap_is_direct": false, "least_direct_gap_eV": 1.42, "density_g_per_cm3": 4.59, "volume_Å3_per_atom": 41.39, "magnetic_order": "antiferromagnetic", "kind_of_order_is_decided_in_this_method": true, "net_moment_μB_per_formula_unit": 0.0, "formation_energy_with_spin_orbit_eV_per_atom": -1.149, "band_gap_with_spin_orbit_eV": 1.32, "dimensions_of_bonding": 3, "is_polar": false, "nearest_neighbours_Å": {"Ti–I": 2.82, "Ga–I": 3.08, "Cs–I": 4.17}, "neighbours": {"Cs": "12 I (2 at 4.17 and 10 at 4.19 Å) [CsI₁₂ cuboctahedron]", "Ga": "6 I (4 at 3.08 and 2 at 3.09 Å) [GaI₆ octahedron]", "Ti": "6 I (4 at 2.82 and 2 at 2.84 Å) [TiI₆ octahedron]", "I1": "1 Ti at 2.84 Å, 1 Ga at 3.09 Å (Ti–I–Ga 180°) and 4 Cs (2 at 4.17 and 2 at 4.19 Å)", "I2": "1 Ti at 2.82 Å, 1 Ga at 3.08 Å (Ti–I–Ga 180°) and 4 Cs at 4.19 Å"}, "lowest_mixture_of_other_formulas": [{"formula": "CsGaI3", "space_group": "P2_1/c", "share_of_atoms": 0.5, "formation_energy_eV_per_atom": -1.104, "structure_is_from": "Alexandria"}, {"formula": "CsTiI3", "space_group": "P6_3/mmc", "share_of_atoms": 0.5, "formation_energy_eV_per_atom": -1.357, "structure_is_from": "the Materials Project"}], "energy_above_that_mixture_meV_per_atom": 67}, "notes_on_the_results": {"notes": ["The crystal's structure is within 0.1 Å of space group Fm-3m.", "The crystal's relaxation began in space group Fm-3m with 10 atoms in the primitive cell, and didn't keep that symmetry.", "Through its 6 I, Ga shares corners with 6 Ti. Through its 6 I, Ti shares corners with 6 Ga. That count leaves out Cs.", "The formation energy is relative to bcc Cs, α-Ga, Ti's fitted energy and solid I₂.", "Occupations of the d shells' natural orbitals, out of 1 for each spin, with U = 1.4 eV on Ti: Ti, majority 0.99, 0.36, 0.31, 0.10, 0.09 and minority 0.26, 0.25, 0.08 × 2, 0.05.", "The electrons with a U may settle in several states, and this is the lowest that a search found in this cell. The orbitals with a U have less symmetry than the starting structure, and the atoms were free to follow."]}, "run_times": {"relaxation_and_ground_state": ["The learned potential PET-MAD, first guess at the structure, which DFT may not use (10 atoms): 16 s on 4 vCPUs (AMD EPYC).", "Our DFT code, r²SCAN+U+rVV10 single point (10 atoms, 3×3×3 k-mesh, spin-polarised): 67 s on 4 vCPUs (Intel Xeon).", "Our DFT code, r²SCAN+U+rVV10 search for the lowest filling of the orbitals, 3 runs (spin-polarised, light settings): from 54 s (20 atoms, 3 k-points) to 8.1 min (10 atoms, 2×2×2 k-mesh) on 4 vCPUs (Intel Xeon), summing to 15 min.", "Our DFT code, r²SCAN+U+rVV10 single point, 12 runs: from 9 s (10 atoms, 16 k-points, light settings) to 30 s (20 atoms, 9 k-points, spin-polarised, light settings) on 4 vCPUs (Intel Xeon), summing to 4.2 min.", "Our DFT code, r²SCAN+U+rVV10 single point (20 atoms, 16 k-points, spin-polarised, light settings): 17 s on 16 vCPUs (Intel Xeon).", "Our DFT code, r²SCAN+U+rVV10 relaxation (10 atoms, 3×3×3 k-mesh, spin-polarised, 6 steps): 47 s on 4 vCPUs (Intel Xeon).", "Our DFT code, r²SCAN+U+rVV10 relaxation, 5 runs (spin-polarised): from 16 s (10 atoms, 3×3×3 k-mesh, 5 steps) to 34 s (10 atoms, 128 k-points, 2 steps) on 16 vCPUs, summing to 1.9 min.", "Our DFT code, r²SCAN+U+rVV10 single point with band energies, 3 runs (20 atoms, spin-polarised): from 31 s (15 k-points, bands at 8 k-points) to 2.7 min (64 k-points, bands at 40 k-points) on 16 vCPUs (Intel Xeon), summing to 4.2 min.", "Our DFT code, r²SCAN+U+rVV10+SOC single point with band energies (20 atoms, 15 k-points, bands at 8 k-points): 95 s on 16 vCPUs (Intel Xeon).", "Together these used 3.5 vCPU-hours."]}}